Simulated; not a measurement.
{"formula": "SrFe2O4", "space_group": "P2_1/m", "property": "orbital make-up of the electronic states", "method": {"name": "r²SCAN+U (U = 2.5 eV on Fe), with Löwdin's projections of the states", "program": "our DFT code", "known_error": "In our tests on eleven compounds of Cr to Ni, VASP's U, which acts on other orbitals than our DFT code's, gave the d states 1 to 9 points more of the valence edge, in one made the lowest empty state another band's, and moved the d states' centre up by up to 0.4 eV and the anion's p down by up to 0.6 in the five where those were compared, while another choice of orbitals often changes a share by 10 to 60% of itself."}, "notes": ["Our DFT code projects the states on free atoms' orbitals, made orthogonal by Löwdin's method, and our own script averages over energy, so counts and shares are approximate.", "A shell's centre is the mean energy of the middle 80% of its filled states, over all its element's atoms, and its marks are the means around their 10% and 90% points. Its count includes its share of the bonds, so a formally empty shell has one too.", "What a shell has below the lowest energy that is counted, as in the 2s bands of N, O and F, is left out, so its count can be short.", "Energies are from the valence-band top, and states are counted down to −12 eV. A shell may have gaps between its marks, so its centre is a mean and needn't be a level. Weight in a distant band can pull a mark far out, and the centre too.", "The U lowers the filled states of the shell that it acts on and raises the empty ones, so these figures depend on its size.", "The shares of the highest filled and the lowest empty state are means over any states that are degenerate with them. Those within 0.3 eV can differ, since a flatter band nearby can outweigh that state.", "The rest of the states lies in shells that aren't named, such as most elements' outer s, or in no orbital, as between the atoms. Most metals' empty p shells aren't projected on, so their neighbours' counts and shares take in part of that weight.", "The empty d shell of Sr is projected on for the shares, and not for the counts.", "The d shell of Sr is wide enough to take in part of the neighbours' states, so its weight in the filled states can be too high.", "The remaining notes are on the crystal's structure and ground state.", "In our tests on oxides, the gap in r²SCAN with a U missed measured ones by 0.5 eV on average, and was about as often too wide as too narrow.", "r²SCAN+U can choose the wrong magnetic order, or give one to a crystal that really has none."], "caution": "The crystal's structure or ground state is in some doubt; see the notes after the results.", "structure": {"cell": {"a": 5.912, "b": 4.011, "c": 7.548, "beta": 101.4}, "sites": [["Sr", "2e", 0.2292, 0.25, 0.4235], ["Fe", "2e", 0.3448, 0.25, 0.8668], ["Fe", "2e", 0.8429, 0.25, 0.8906], ["O", "2e", 0.0403, 0.25, 0.6948], ["O", "2e", 0.1454, 0.25, 0.0741], ["O", "2e", 0.5568, 0.25, 0.6919], ["O", "2e", 0.6402, 0.25, 0.0734]], "relaxed_in": "r²SCAN+U (U = 2.5 eV on Fe)", "starting_structure": "a calculated one from the Open Quantum Materials Database"}, "values": {"filled_shells": {"Fe 3d": {"electrons_per_atom": 5.7, "centre_eV": -5.78, "lower_mark_eV": -7.2, "upper_mark_eV": -1.9}, "O 2p": {"electrons_per_atom": 5.2, "centre_eV": -2.68, "lower_mark_eV": -5.5, "upper_mark_eV": -0.9}}, "shares_within_0.3_eV_of_the_valence_band_top_percent": {"O 2p": 78, "Fe 3d": 19, "Sr 4d": 1, "the rest": 2}, "shares_within_0.3_eV_of_the_conduction_band_bottom_percent": {"Fe 3d": 89, "O 2p": 7, "Sr 4d": 3, "the rest": 2}, "shares_of_the_highest_filled_state_percent": {"O 2p": 80, "Fe 3d": 18, "Sr 4d": 1, "the rest": 1}, "shares_of_the_lowest_empty_state_percent": {"Fe 3d": 90, "O 2p": 5, "Sr 4d": 3, "the rest": 3}}, "ground_state": {"method": "r²SCAN+U", "program": "our DFT code", "energy_above_hull_meV_per_atom": 20, "magnetic_order": "antiferromagnetic"}, "notes_on_the_results": {"notes": ["The remaining notes are on the crystal's structure and ground state.", "Another structure of this formula, a measured one (COD 1526519) in space group P2_1/c, lies 18 meV per atom below the crystal."]}, "run_times": {"this_property": ["Our DFT code, r²SCAN+U single point with density of states, 2 runs (28 atoms, 80 k-points, 640-point k-mesh for the density of states, spin-polarised): 2.6 to 3.0 min each on 16 vCPUs (AMD EPYC).", "Of these, the runs added for the analysis of the shells (methods run: r²SCAN+U) used 42 vCPU-minutes.", "Of these, the runs added for the analysis of the band edges (methods run: r²SCAN+U) used 47 vCPU-minutes.", "A calculation may also rest on runs that weren't added for it."]}}